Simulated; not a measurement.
{"formula": "CaSnF6", "space_group": "R-3", "property": "point defect", "of": {"defect": "F vacancy"}, "method": {"name": "r²SCAN supercell at one k-point, searched from several starting structures in PBEsol, corrected for its size, and set against HSE06's band edges", "program": "VASP 6.6.1, with our DFT code for the band edges and the permittivity, and pydefect 0.10.1 for the correction", "known_error": "Seven anion vacancies' levels were 0.6 eV from measured ones on average; formation energies were 0.5 eV off for Schottky and Frenkel pairs, nearly all in halides, and a like calculation of neutral oxygen vacancies was 0.8 eV off."}, "notes": ["Charges from +1 to −1 were calculated, in a supercell of 48 atoms whose images lie 10.0 Å apart. There, at one mean-value k-point, away from Γ, VASP relaxed seven defect structures with PBEsol, and then, with r²SCAN, the best at each charge that the defect held. A relaxation stops, often at its first step in the second functional, once it is predicted to gain under 4 meV more in the first or 8 meV in the second, and that gain is counted. One that runs out of steps may have up to 50 meV left. The size correction (after Kumagai and Oba) uses a static permittivity of 4.6 to 4.9 by axis.", "The remaining notes are on the crystal's structure and ground state.", "The gap of a halide in r²SCAN is typically 25 to 35% too narrow, by our tests."], "caution": "Some of these results are doubtful; see the notes after them.", "values": {"host_band_gap_eV": 8.15, "stable_charges": [1, 0, -1], "transition_levels": [{"charges": "+1/0", "above_valence_band_eV": 5.43, "below_conduction_band_eV": 2.72}, {"charges": "0/-1", "above_valence_band_eV": 6.09, "below_conduction_band_eV": 2.06}], "formation_energy_with_fermi_level_at_valence_band_top_eV": {"+1": -3.57, "0": 1.86, "-1": 7.95}, "formation_energy_with_fermi_level_in_mid_gap_eV": 0.5, "growth_for_these_energies": {"favours_the_defect": "most", "chemical_potentials_from_elements_at_0_K_eV": {"F": -3.29}, "in_equilibrium_with": ["solid CaF₂ from the Materials Project", "solid CaSn₂F₆ from the Materials Project"]}, "opposite_growth": {"chemical_potentials_from_elements_at_0_K_eV": {"F": -1.09}, "in_equilibrium_with": ["F₂ gas at 1000 K and 1 bar"], "adds_to_formation_energy_eV": 2.2}, "unpaired_electrons": {"+1": 0, "0": 1, "-1": 0}, "capture_of_a_carrier": {"charge_before": 0, "captures": "hole", "zero_phonon_line_eV": 5.43, "relaxation_energy_eV": 2.41, "mean_phonon_energy_meV": 43, "huang_rhys_factor": 55.3, "classical_barrier_to_nonradiative_capture_eV": 0.95, "emission_peak_if_radiative_eV": 3.02, "emission_width_at_300_K_eV": 0.92}}, "structure": {"cell": {"a": 5.678, "c": 14.707}, "sites": [["Ca", "3a", 0, 0, 0], ["Sn", "3b", 0, 0, 0.5], ["F", "18f", 0.0237, 0.4214, 0.2442]], "relaxed_in": "r²SCAN", "starting_structure": "a calculated one from the Materials Project"}, "ground_state": {"method": "r²SCAN", "program": "our DFT code", "energy_above_hull_meV_per_atom": 0, "magnetic_order": "none"}, "notes_on_the_results": {"notes": ["Aligned by the mean electrostatic potential, HSE06's valence-band top lies 1.12 eV below r²SCAN's, and its conduction-band bottom 0.32 eV above r²SCAN's, whose gap is 6.71 eV with the supercell's settings. These values leave out spin–orbit coupling, which hardly changes the ground state's gap. Unless it is said below, a deep level stays put while those edges move, so its depth changes by that edge's shift.", "At a charge of +1, its nearest Sn (at first 1.97 Å away) moves about 0.3 Å outwards, and its nearest Ca (at first 2.25 Å away) moves about 0.4 Å outwards. At a charge of 0, with one unpaired electron and 55% of the atoms' spin on one Sn, its nearest Sn (at first 1.97 Å away) moves about 0.1 Å inwards, and its nearest Ca (at first 2.25 Å away) moves about 0.15 Å outwards. At a charge of −1, its nearest Sn (at first 1.97 Å away) moves about 0.45 Å inwards, and its nearest Ca (at first 2.25 Å away) moves about 0.1 Å inwards.", "At a charge of 0 the defect can capture a hole from the valence-band top, which frees 5.43 eV. The atoms then move, by 7.3 amu^½ Å in mass-weighted distance, and give 2.41 eV to phonons, so the emission peaks at 3.02 eV. Of that relaxation, 0.61 eV is the correction for the cell's size, mostly for the ions' polarisation beyond it. The motion and its forces are only those within the cell. By the forces that set off that motion, the phonons' mean energy is 43 meV, and so the Huang–Rhys factor is 55. That makes the band 0.76 eV wide at half its height in the cold, and 0.92 eV at 300 K. The two states' parabolas cross 0.95 eV up, which is the classical barrier to capture without light. Any error in HSE06's gap passes into these energies. Stiff modes rule the phonons' mean energy, so the Huang–Rhys factor is a lower bound. The hole is taken from its band's edge, though by this method it first traps itself in this crystal, by 1.93 eV, which would lower the zero-phonon line by as much. In our tests in GaN, this method's emission peaks were 0.15 to 0.9 eV too low.", "F₂ is taken as no richer than at 1000 K and 1 bar, and all else is at 0 K. With the Fermi level less than 3.57 eV above the valence-band top, or less than 0.20 eV below the conduction-band bottom, its energy is below zero, so it would form until it had pushed the Fermi level back.", "HSE06 often makes so wide a gap too narrow, by a few tenths of an eV or, in the widest, by over 2 eV, so levels may lie further from one edge or both than is given, and one just inside the true gap may be missed. The edges' error also passes into the formation energies of charged states, and of those with a shallow or localised carrier."]}, "run_times": {"this_property": ["Our DFT code, r²SCAN single point (8 atoms, 4×4×4 k-mesh): 5 s on 4 vCPUs (AMD EPYC).", "Our DFT code, HSE06 single point (8 atoms, 50 k-points): 15 s on 16 vCPUs (AMD EPYC).", "Our DFT code, r²SCAN single point with band energies (8 atoms, 5×5×5 k-mesh, bands at 4 k-points): 6 s on 4 vCPUs (AMD EPYC).", "Our DFT code, r²SCAN DFPT Γ-point phonons, permittivity and Born charges with their ground state (8 atoms, 4×4×4 k-mesh, further k-points of its own for the field's response): 10 s on 16 vCPUs (AMD EPYC).", "pydefect, finite-size charge corrections, 8 runs: 2 s each on 4 vCPUs, summing to 16 s.", "Its runs, timed or not, include those on the perfect crystal, and any on an element, but not those behind its hull of competing phases."]}}